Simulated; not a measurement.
{"material": "amorphous La₂O₃ on 4H-SiC", "family": "amorphous insulators on GaN and silicon carbide", "design": {"channel": "4H-SiC", "host": "La", "guest": null, "share": 0.2, "nitrogen": 0}, "what": "one periodic stack of amorphous La₂O₃ and 4H-SiC(0001), with two interfaces", "formula": "La34C120H24O63Si120", "method": "Quenched from the melt with the learned potential PET-MAD, and partly relaxed in r²SCAN with the channel's inner planes held. The barriers use this stack's line-up, HSE06 edges for the channel, and dielectric-dependent PBE0 edges for the vibrating glass. The channel is two mirrored halves, whose backs are capped with hydrogen and face each other across a gap.", "check_against_measurements": {"summary": "Barriers for holes were compared with 18 photoemission values from three groups, mostly of simple oxides on GaN. A change of insulator within one group's values was 0.63 eV off, against 1.03 eV for predicting no change, but among the metal oxides alone it was hardly better than predicting no change. Barriers for electrons failed the same check (1.6 eV off, no better than no change), and oxynitrides, the interface's own dipole and the other properties are unchecked.", "properties": {"barrier for holes": {"bar": "missed, with an error in a change of 0.63 eV, where 0.5 was allowed and predicting no change gives 1.03", "least_change_taken_as_resolved": "0.65 eV"}}, "failed": {"barrier for electrons": "an error in a change of 1.63 eV, against a bar of 0.50 and 1.60 for predicting no change"}}, "caveats": ["The hybrid's gaps of these glasses can miss those of real films by about 2 eV either way. Silica's is 9.9 eV against a measured 8.9 (Afanas'ev and Stesmans, 2000), and MgO's barriers on GaN are 2.3 eV for holes and 0.1 for electrons, against a measured 1.2 and 2.8 (Supardan and colleagues, 2019)."], "caution": "Some of these results are doubtful; see the notes after them.", "quench_ps": 13.8, "barriers_ev": {"electrons": -0.463, "holes": 2.392}, "r2scan_gap_at_one_k_point_ev": 1.596, "largest_force_left_ev_angstrom": 0.075, "structure_from_learned_potential": {"lattice_angstrom": [[9.228, 5.328, 0.0], [-9.228, 5.328, 0.0], [0.0, 0.0, 46.562]], "sites_fractional": [["Si", 0.0063, 0.4987, 0.588], ["Si", 0.1581, 0.8278, 0.5886], ["Si", 0.9946, 0.994, 0.5889], ["Si", 0.171, 0.3372, 0.5888], ["Si", 0.3359, 0.6802, 0.5876], ["Si", 0.3333, 0.1674, 0.5915], ["Si", 0.5004, 0.5077, 0.5903], ["Si", 0.6651, 0.8399, 0.5881], ["Si", 0.5044, 0.006, 0.5891], ["Si", 0.6736, 0.3373, 0.5903], ["Si", 0.8311, 0.6685, 0.5882], ["Si", 0.8445, 0.1695, 0.5877], ["C", 0.1657, 0.6681, 0.5741], ["C", 0.3316, 0.9999, 0.577], ["C", 0.1666, 0.1659, 0.5767], ["C", 0.3355, 0.507, 0.5758], ["C", 0.5019, 0.841, 0.574], ["C", 0.502, 0.3365, 0.5778], ["C", 0.6651, 0.67, 0.5754], ["C", 0.8343, 0.0002, 0.5742], ["C", 0.6729, 0.1713, 0.576], ["C", 0.837, 0.5021, 0.5759], ["C", 0.9974, 0.8323, 0.5743], ["C", 0.0061, 0.3353, 0.5739], ["Si", 0.1663, 0.6669, 0.5341], ["Si", 0.3328, 0.0, 0.5354], ["Si", 0.1667, 0.1663, 0.5353], ["Si", 0.3338, 0.5013, 0.5349], ["Si", 0.5004, 0.8349, 0.5341], ["Si", 0.5002, 0.3338, 0.5357], ["Si", 0.666, 0.667, 0.5347], ["Si", 0.8335, 0.9998, 0.5342], ["Si", 0.6677, 0.1676, 0.5349], ["Si", 0.8337, 0.5, 0.5349], ["Si", 0.9995, 0.8331, 0.5342], ["Si", 0.0012, 0.3337, 0.534], ["C", 0.1667, 0.5, 0.5211], ["C", 0.3333, 0.8333, 0.5211], ["C", 0.1667, 1.0, 0.5211], ["C", 0.3333, 0.3333, 0.5211], ["C", 0.5, 0.6667, 0.5211], ["C", 0.5, 0.1667, 0.5211], ["C", 0.6667, 0.5, 0.5211], ["C", 0.8333, 0.8333, 0.5211], ["C", 0.6667, 1.0, 0.5211], ["C", 0.8333, 0.3333, 0.5211], ["C", 0.0, 0.6667, 0.5211], ["C", 0.0, 0.1667, 0.5211], ["Si", 0.1667, 0.5, 0.4804], ["Si", 0.3333, 0.8333, 0.4804], ["Si", 0.1667, 1.0, 0.4804], ["Si", 0.3333, 0.3333, 0.4804], ["Si", 0.5, 0.6667, 0.4804], ["Si", 0.5, 0.1667, 0.4804], ["Si", 0.6667, 0.5, 0.4804], ["Si", 0.8333, 0.8333, 0.4804], ["Si", 0.6667, 1.0, 0.4804], ["Si", 0.8333, 0.3333, 0.4804], ["Si", 0.0, 0.6667, 0.4804], ["Si", 0.0, 0.1667, 0.4804], ["C", 0.1667, 0.6667, 0.4669], ["C", 0.3333, 0.0, 0.4669], ["C", 0.1667, 0.1667, 0.4669], ["C", 0.3333, 0.5, 0.4669], ["C", 0.5, 0.8333, 0.4669], ["C", 0.5, 0.3333, 0.4669], ["C", 0.6667, 0.6667, 0.4669], ["C", 0.8333, 0.0, 0.4669], ["C", 0.6667, 0.1667, 0.4669], ["C", 0.8333, 0.5, 0.4669], ["C", 0.0, 0.8333, 0.4669], ["C", 0.0, 0.3333, 0.4669], ["Si", 0.1667, 0.6667, 0.4263], ["Si", 0.3333, 0.0, 0.4263], ["Si", 0.1667, 0.1667, 0.4263], ["Si", 0.3333, 0.5, 0.4263], ["Si", 0.5, 0.8333, 0.4263], ["Si", 0.5, 0.3333, 0.4263], ["Si", 0.6667, 0.6667, 0.4263], ["Si", 0.8333, 0.0, 0.4263], ["Si", 0.6667, 0.1667, 0.4263], ["Si", 0.8333, 0.5, 0.4263], ["Si", 0.0, 0.8333, 0.4263], ["Si", 0.0, 0.3333, 0.4263], ["C", 1.0, 0.5, 0.4129], ["C", 0.1667, 0.8333, 0.4129], ["C", 0.0, 0.0, 0.4129], ["C", 0.1667, 0.3333, 0.4129], ["C", 0.3333, 0.6667, 0.4129], ["C", 0.3333, 0.1667, 0.4129], ["C", 0.5, 0.5, 0.4129], ["C", 0.6667, 0.8333, 0.4129], ["C", 0.5, 1.0, 0.4129], ["C", 0.6667, 0.3333, 0.4129], ["C", 0.8333, 0.6667, 0.4129], ["C", 0.8333, 0.1667, 0.4129], ["Si", 1.0, 0.5, 0.3723], ["Si", 0.1667, 0.8333, 0.3723], ["Si", 0.0, 0.0, 0.3723], ["Si", 0.1667, 0.3333, 0.3723], ["Si", 0.3333, 0.6667, 0.3723], ["Si", 0.3333, 0.1667, 0.3723], ["Si", 0.5, 0.5, 0.3723], ["Si", 0.6667, 0.8333, 0.3723], ["Si", 0.5, 1.0, 0.3723], ["Si", 0.6667, 0.3333, 0.3723], ["Si", 0.8333, 0.6667, 0.3723], ["Si", 0.8333, 0.1667, 0.3723], ["C", 0.1667, 0.6667, 0.3587], ["C", 0.3333, 0.0, 0.3587], ["C", 0.1667, 0.1667, 0.3587], ["C", 0.3333, 0.5, 0.3587], ["C", 0.5, 0.8333, 0.3587], ["C", 0.5, 0.3333, 0.3587], ["C", 0.6667, 0.6667, 0.3587], ["C", 0.8333, 0.0, 0.3587], ["C", 0.6667, 0.1667, 0.3587], ["C", 0.8333, 0.5, 0.3587], ["C", 0.0, 0.8333, 0.3587], ["C", 0.0, 0.3333, 0.3587], ["H", 0.1667, 0.6667, 0.3357], ["H", 0.3333, 0.0, 0.3357], ["H", 0.1667, 0.1667, 0.3357], ["H", 0.3333, 0.5, 0.3357], ["H", 0.5, 0.8333, 0.3357], ["H", 0.5, 0.3333, 0.3357], ["H", 0.6667, 0.6667, 0.3357], ["H", 0.8333, 0.0, 0.3357], ["H", 0.6667, 0.1667, 0.3357], ["H", 0.8333, 0.5, 0.3357], ["H", 0.0, 0.8333, 0.3357], ["H", 0.0, 0.3333, 0.3357], ["Si", 0.0017, 0.5002, 0.9991], ["Si", 0.1722, 0.835, 0.9994], ["Si", 0.9889, 0.9895, 0.001], ["Si", 0.1625, 0.3291, 0.9994], ["Si", 0.3325, 0.6655, 0.0006], ["Si", 0.3221, 0.1598, 0.0001], ["Si", 0.4998, 0.4995, 0.9972], ["Si", 0.6601, 0.8377, 0.0003], ["Si", 0.5005, 0.0094, 0.0006], ["Si", 0.6743, 0.3348, 0.0005], ["Si", 0.8359, 0.6643, 0.9998], ["Si", 0.8328, 0.1626, 0.0008], ["C", 0.1666, 0.6659, 0.0132], ["C", 0.3321, 0.0013, 0.0142], ["C", 0.1584, 0.1618, 0.0135], ["C", 0.3331, 0.4972, 0.0124], ["C", 0.4952, 0.8362, 0.0137], ["C", 0.4987, 0.3311, 0.0111], ["C", 0.6661, 0.6679, 0.0115], ["C", 0.8283, 0.9965, 0.0148], ["C", 0.6692, 0.168, 0.0143], ["C", 0.8365, 0.5009, 0.0139], ["C", 0.0019, 0.83, 0.0134], ["C", 0.9993, 0.3331, 0.0131], ["Si", 0.1664, 0.6665, 0.0539], ["Si", 0.3329, 0.0001, 0.0543], ["Si", 0.1651, 0.1658, 0.054], ["Si", 0.3335, 0.4993, 0.0536], ["Si", 0.4991, 0.834, 0.0542], ["Si", 0.4997, 0.3331, 0.0532], ["Si", 0.6664, 0.6667, 0.0533], ["Si", 0.8324, 0.9993, 0.0546], ["Si", 0.6671, 0.1669, 0.0544], ["Si", 0.8343, 0.5003, 0.0542], ["Si", 0.0006, 0.8326, 0.054], ["Si", 0.0, 0.3336, 0.0539], ["C", 0.1667, 0.5, 0.0675], ["C", 0.3333, 0.8333, 0.0675], ["C", 0.1667, 1.0, 0.0675], ["C", 0.3333, 0.3333, 0.0675], ["C", 0.5, 0.6667, 0.0675], ["C", 0.5, 0.1667, 0.0675], ["C", 0.6667, 0.5, 0.0675], ["C", 0.8333, 0.8333, 0.0675], ["C", 0.6667, 1.0, 0.0675], ["C", 0.8333, 0.3333, 0.0675], ["C", 0.0, 0.6667, 0.0675], ["C", 0.0, 0.1667, 0.0675], ["Si", 0.1667, 0.5, 0.1082], ["Si", 0.3333, 0.8333, 0.1082], ["Si", 0.1667, 1.0, 0.1082], ["Si", 0.3333, 0.3333, 0.1082], ["Si", 0.5, 0.6667, 0.1082], ["Si", 0.5, 0.1667, 0.1082], ["Si", 0.6667, 0.5, 0.1082], ["Si", 0.8333, 0.8333, 0.1082], ["Si", 0.6667, 1.0, 0.1082], ["Si", 0.8333, 0.3333, 0.1082], ["Si", 0.0, 0.6667, 0.1082], ["Si", 0.0, 0.1667, 0.1082], ["C", 0.1667, 0.6667, 0.1217], ["C", 0.3333, 0.0, 0.1217], ["C", 0.1667, 0.1667, 0.1217], ["C", 0.3333, 0.5, 0.1217], ["C", 0.5, 0.8333, 0.1217], ["C", 0.5, 0.3333, 0.1217], ["C", 0.6667, 0.6667, 0.1217], ["C", 0.8333, 0.0, 0.1217], ["C", 0.6667, 0.1667, 0.1217], ["C", 0.8333, 0.5, 0.1217], ["C", 0.0, 0.8333, 0.1217], ["C", 0.0, 0.3333, 0.1217], ["Si", 0.1667, 0.6667, 0.1622], ["Si", 0.3333, 0.0, 0.1622], ["Si", 0.1667, 0.1667, 0.1622], ["Si", 0.3333, 0.5, 0.1622], ["Si", 0.5, 0.8333, 0.1622], ["Si", 0.5, 0.3333, 0.1622], ["Si", 0.6667, 0.6667, 0.1622], ["Si", 0.8333, 0.0, 0.1622], ["Si", 0.6667, 0.1667, 0.1622], ["Si", 0.8333, 0.5, 0.1622], ["Si", 0.0, 0.8333, 0.1622], ["Si", 0.0, 0.3333, 0.1622], ["C", 1.0, 0.5, 0.1756], ["C", 0.1667, 0.8333, 0.1756], ["C", 0.0, 0.0, 0.1756], ["C", 0.1667, 0.3333, 0.1756], ["C", 0.3333, 0.6667, 0.1756], ["C", 0.3333, 0.1667, 0.1756], ["C", 0.5, 0.5, 0.1756], ["C", 0.6667, 0.8333, 0.1756], ["C", 0.5, 1.0, 0.1756], ["C", 0.6667, 0.3333, 0.1756], ["C", 0.8333, 0.6667, 0.1756], ["C", 0.8333, 0.1667, 0.1756], ["Si", 1.0, 0.5, 0.2163], ["Si", 0.1667, 0.8333, 0.2163], ["Si", 0.0, 0.0, 0.2163], ["Si", 0.1667, 0.3333, 0.2163], ["Si", 0.3333, 0.6667, 0.2163], ["Si", 0.3333, 0.1667, 0.2163], ["Si", 0.5, 0.5, 0.2163], ["Si", 0.6667, 0.8333, 0.2163], ["Si", 0.5, 1.0, 0.2163], ["Si", 0.6667, 0.3333, 0.2163], ["Si", 0.8333, 0.6667, 0.2163], ["Si", 0.8333, 0.1667, 0.2163], ["C", 0.1667, 0.6667, 0.2298], ["C", 0.3333, 0.0, 0.2298], ["C", 0.1667, 0.1667, 0.2298], ["C", 0.3333, 0.5, 0.2298], ["C", 0.5, 0.8333, 0.2298], ["C", 0.5, 0.3333, 0.2298], ["C", 0.6667, 0.6667, 0.2298], ["C", 0.8333, 0.0, 0.2298], ["C", 0.6667, 0.1667, 0.2298], ["C", 0.8333, 0.5, 0.2298], ["C", 0.0, 0.8333, 0.2298], ["C", 0.0, 0.3333, 0.2298], ["H", 0.1667, 0.6667, 0.2528], ["H", 0.3333, 0.0, 0.2528], ["H", 0.1667, 0.1667, 0.2528], ["H", 0.3333, 0.5, 0.2528], ["H", 0.5, 0.8333, 0.2528], ["H", 0.5, 0.3333, 0.2528], ["H", 0.6667, 0.6667, 0.2528], ["H", 0.8333, 0.0, 0.2528], ["H", 0.6667, 0.1667, 0.2528], ["H", 0.8333, 0.5, 0.2528], ["H", 0.0, 0.8333, 0.2528], ["H", 0.0, 0.3333, 0.2528], ["La", 0.2796, 0.2827, 0.8613], ["La", 0.5368, 0.3765, 0.6572], ["O", 0.3113, 0.3572, 0.7781], ["O", 0.2749, 0.568, 0.7412], ["O", 0.6573, 0.8532, 0.6226], ["La", 0.4386, 0.7877, 0.7155], ["O", 0.8901, 0.1267, 0.807], ["O", 0.5295, 0.456, 0.8567], ["O", 0.6881, 0.3427, 0.6264], ["La", 0.8577, 0.2997, 0.9326], ["La", 0.1015, 0.578, 0.8556], ["La", 0.6957, 0.8766, 0.7967], ["O", 0.9496, 0.8635, 0.9081], ["O", 0.0587, 0.0672, 0.8508], ["O", 0.9018, 0.3453, 0.8494], ["La", 0.9465, 0.5956, 0.6529], ["O", 0.9036, 0.8684, 0.785], ["La", 0.7197, 0.1486, 0.6551], ["O", 0.2198, 0.6676, 0.9066], ["O", 0.1037, 0.119, 0.7418], ["O", 0.8409, 0.6561, 0.9645], ["O", 0.3381, 0.7119, 0.622], ["O", 0.8634, 0.2674, 0.7452], ["La", 0.0854, 0.1493, 0.6558], ["O", 0.6429, 0.2305, 0.9048], ["La", 0.4987, 0.2739, 0.9383], ["O", 0.212, 0.9383, 0.7766], ["O", 0.9737, 0.6533, 0.7365], ["O", 0.5488, 0.6264, 0.804], ["O", 0.0734, 0.5341, 0.8008], ["O", 0.6974, 0.3407, 0.9657], ["La", 0.114, 0.1055, 0.7939], ["O", 0.9563, 0.96, 0.9666], ["La", 0.1151, 0.9131, 0.7251], ["O", 0.509, 0.6615, 0.6883], ["La", 0.8811, 0.1229, 0.8593], ["O", 0.8751, 0.1744, 0.6221], ["O", 0.8433, 0.0453, 0.6792], ["O", 0.8132, 0.5598, 0.8235], ["La", 0.843, 0.317, 0.7966], ["O", 0.1314, 0.8043, 0.8363], ["La", 0.3051, 0.569, 0.792], ["O", 0.3357, 0.6644, 0.9651], ["O", 0.833, 0.1513, 0.966], ["La", 0.5111, 0.6718, 0.8569], ["O", 0.0128, 0.2423, 0.9034], ["La", 0.0322, 0.6932, 0.9304], ["O", 0.1574, 0.3222, 0.964], ["La", 0.9323, 0.8045, 0.8586], ["O", 0.1319, 0.8066, 0.6237], ["O", 0.5023, 0.5002, 0.9612], ["O", 0.614, 0.2116, 0.8196], ["O", 0.977, 0.9715, 0.6238], ["La", 0.035, 0.4784, 0.7189], ["La", 0.7253, 0.7442, 0.9362], ["La", 0.7316, 0.5977, 0.7247], ["O", 0.7444, 0.8654, 0.8501], ["O", 0.6273, 0.9156, 0.7493], ["O", 0.8776, 0.842, 0.7132], ["O", 0.5028, 0.0347, 0.9657], ["La", 0.545, 0.4054, 0.8019], ["La", 0.3694, 0.9838, 0.8164], ["O", 0.7393, 0.5798, 0.6769], ["O", 0.5106, 0.3547, 0.7102], ["O", 0.3339, 0.167, 0.6274], ["O", 0.2013, 0.6972, 0.6851], ["La", 0.9881, 0.7002, 0.7893], ["O", 0.208, 0.0482, 0.6845], ["La", 0.2874, 0.4909, 0.9286], ["La", 0.7073, 0.3822, 0.8629], ["O", 0.8225, 0.667, 0.6233], ["La", 0.8633, 0.0489, 0.7279], ["O", 0.1841, 0.3435, 0.6241], ["O", 0.5152, 0.7014, 0.9092], ["O", 0.1911, 0.8395, 0.9642], ["O", 0.3208, 0.2939, 0.9104], ["La", 0.0915, 0.1054, 0.9315], ["La", 0.6304, 0.2272, 0.7265], ["O", 0.332, 0.1818, 0.8218], ["O", 0.6413, 0.8481, 0.9652], ["La", 0.4387, 0.8545, 0.9345], ["La", 0.2972, 0.3494, 0.7275], ["O", 0.2969, 0.145, 0.9651], ["O", 0.4383, 0.8035, 0.821], ["O", 0.4966, 0.5185, 0.6262], ["O", 0.9122, 0.5856, 0.8854], ["O", 0.0061, 0.5023, 0.9634], ["O", 0.0206, 0.4907, 0.6229], ["La", 0.7499, 0.7953, 0.6582], ["La", 0.3147, 0.9424, 0.6545], ["O", 0.1456, 0.3577, 0.6915], ["O", 0.7997, 0.3553, 0.6908], ["O", 0.2645, 0.4865, 0.8471], ["O", 0.5136, 0.0222, 0.6244], ["O", 0.513, 0.0233, 0.6935], ["La", 0.295, 0.5497, 0.6541], ["O", 0.6907, 0.412, 0.7625]]}, "structure_after_r2scan": {"lattice_angstrom": [[9.228, 5.328, 0.0], [-9.228, 5.328, 0.0], [0.0, 0.0, 46.562]], "sites_fractional": [["Si", 0.006, 0.498, 0.5876], ["Si", 0.1579, 0.8268, 0.5883], ["Si", 0.9939, 0.993, 0.5884], ["Si", 0.17, 0.3359, 0.5885], ["Si", 0.335, 0.6788, 0.5873], ["Si", 0.3324, 0.1661, 0.5913], ["Si", 0.5003, 0.5068, 0.5901], ["Si", 0.6647, 0.8393, 0.5878], ["Si", 0.5032, 0.0042, 0.5887], ["Si", 0.6734, 0.3359, 0.59], ["Si", 0.8315, 0.668, 0.588], ["Si", 0.8441, 0.1684, 0.5873], ["C", 0.1656, 0.6673, 0.5738], ["C", 0.3312, 0.9992, 0.5769], ["C", 0.1662, 0.1651, 0.5766], ["C", 0.335, 0.506, 0.5759], ["C", 0.5013, 0.8395, 0.5738], ["C", 0.5017, 0.3356, 0.5779], ["C", 0.6653, 0.6694, 0.5754], ["C", 0.8338, 0.9995, 0.5739], ["C", 0.6722, 0.1699, 0.5759], ["C", 0.8366, 0.5014, 0.5758], ["C", 0.9974, 0.8317, 0.5741], ["C", 0.0053, 0.3346, 0.5738], ["Si", 0.1662, 0.6667, 0.534], ["Si", 0.3325, 0.9996, 0.5353], ["Si", 0.1664, 0.1659, 0.5352], ["Si", 0.3337, 0.5012, 0.5349], ["Si", 0.5003, 0.8346, 0.534], ["Si", 0.5002, 0.3337, 0.5356], ["Si", 0.6661, 0.667, 0.5347], ["Si", 0.8334, 0.9996, 0.5341], ["Si", 0.6678, 0.1672, 0.5349], ["Si", 0.8339, 0.5, 0.5348], ["Si", 0.9994, 0.8329, 0.5342], ["Si", 0.0012, 0.3335, 0.534], ["C", 0.1667, 0.5, 0.5211], ["C", 0.3333, 0.8333, 0.5211], ["C", 0.1667, 1.0, 0.5211], ["C", 0.3333, 0.3333, 0.5211], ["C", 0.5, 0.6667, 0.5211], ["C", 0.5, 0.1667, 0.5211], ["C", 0.6667, 0.5, 0.5211], ["C", 0.8333, 0.8333, 0.5211], ["C", 0.6667, 1.0, 0.5211], ["C", 0.8333, 0.3333, 0.5211], ["C", 0.0, 0.6667, 0.5211], ["C", 0.0, 0.1667, 0.5211], ["Si", 0.1667, 0.5, 0.4804], ["Si", 0.3333, 0.8333, 0.4804], ["Si", 0.1667, 1.0, 0.4804], ["Si", 0.3333, 0.3333, 0.4804], ["Si", 0.5, 0.6667, 0.4804], ["Si", 0.5, 0.1667, 0.4804], ["Si", 0.6667, 0.5, 0.4804], ["Si", 0.8333, 0.8333, 0.4804], ["Si", 0.6667, 1.0, 0.4804], ["Si", 0.8333, 0.3333, 0.4804], ["Si", 0.0, 0.6667, 0.4804], ["Si", 0.0, 0.1667, 0.4804], ["C", 0.1667, 0.6667, 0.4669], ["C", 0.3333, 0.0, 0.4669], ["C", 0.1667, 0.1667, 0.4669], ["C", 0.3333, 0.5, 0.4669], ["C", 0.5, 0.8333, 0.4669], ["C", 0.5, 0.3333, 0.4669], ["C", 0.6667, 0.6667, 0.4669], ["C", 0.8333, 0.0, 0.4669], ["C", 0.6667, 0.1667, 0.4669], ["C", 0.8333, 0.5, 0.4669], ["C", 0.0, 0.8333, 0.4669], ["C", 0.0, 0.3333, 0.4669], ["Si", 0.1667, 0.6667, 0.4263], ["Si", 0.3333, 0.0, 0.4263], ["Si", 0.1667, 0.1667, 0.4263], ["Si", 0.3333, 0.5, 0.4263], ["Si", 0.5, 0.8333, 0.4263], ["Si", 0.5, 0.3333, 0.4263], ["Si", 0.6667, 0.6667, 0.4263], ["Si", 0.8333, 0.0, 0.4263], ["Si", 0.6667, 0.1667, 0.4263], ["Si", 0.8333, 0.5, 0.4263], ["Si", 0.0, 0.8333, 0.4263], ["Si", 0.0, 0.3333, 0.4263], ["C", 1.0, 0.5, 0.4129], ["C", 0.1667, 0.8333, 0.4129], ["C", 0.0, 0.0, 0.4129], ["C", 0.1667, 0.3333, 0.4129], ["C", 0.3333, 0.6667, 0.4129], ["C", 0.3333, 0.1667, 0.4129], ["C", 0.5, 0.5, 0.4129], ["C", 0.6667, 0.8333, 0.4129], ["C", 0.5, 1.0, 0.4129], ["C", 0.6667, 0.3333, 0.4129], ["C", 0.8333, 0.6667, 0.4129], ["C", 0.8333, 0.1667, 0.4129], ["Si", 1.0, 0.5, 0.3723], ["Si", 0.1667, 0.8333, 0.3723], ["Si", 0.0, 0.0, 0.3723], ["Si", 0.1667, 0.3333, 0.3723], ["Si", 0.3333, 0.6667, 0.3723], ["Si", 0.3333, 0.1667, 0.3723], ["Si", 0.5, 0.5, 0.3723], ["Si", 0.6667, 0.8333, 0.3723], ["Si", 0.5, 1.0, 0.3723], ["Si", 0.6667, 0.3333, 0.3723], ["Si", 0.8333, 0.6667, 0.3723], ["Si", 0.8333, 0.1667, 0.3723], ["C", 0.1667, 0.6667, 0.3587], ["C", 0.3333, 0.0, 0.3587], ["C", 0.1667, 0.1667, 0.3587], ["C", 0.3333, 0.5, 0.3587], ["C", 0.5, 0.8333, 0.3587], ["C", 0.5, 0.3333, 0.3587], ["C", 0.6667, 0.6667, 0.3587], ["C", 0.8333, 0.0, 0.3587], ["C", 0.6667, 0.1667, 0.3587], ["C", 0.8333, 0.5, 0.3587], ["C", 0.0, 0.8333, 0.3587], ["C", 0.0, 0.3333, 0.3587], ["H", 0.1667, 0.6667, 0.3357], ["H", 0.3333, 0.0, 0.3357], ["H", 0.1667, 0.1667, 0.3357], ["H", 0.3333, 0.5, 0.3357], ["H", 0.5, 0.8333, 0.3357], ["H", 0.5, 0.3333, 0.3357], ["H", 0.6667, 0.6667, 0.3357], ["H", 0.8333, 0.0, 0.3357], ["H", 0.6667, 0.1667, 0.3357], ["H", 0.8333, 0.5, 0.3357], ["H", 0.0, 0.8333, 0.3357], ["H", 0.0, 0.3333, 0.3357], ["Si", 0.0014, 0.4989, 0.9993], ["Si", 0.1719, 0.8342, 0.9996], ["Si", 0.9883, 0.9881, 0.0011], ["Si", 0.1622, 0.3284, 0.9994], ["Si", 0.3319, 0.6645, 0.0005], ["Si", 0.3219, 0.1587, 0.0002], ["Si", 0.5002, 0.4985, 0.9972], ["Si", 0.6601, 0.8373, 0.0003], ["Si", 0.5, 0.0082, 0.0005], ["Si", 0.6748, 0.3339, 0.0005], ["Si", 0.8366, 0.6632, 1.0], ["Si", 0.8327, 0.1617, 0.0008], ["C", 0.1664, 0.6649, 0.0132], ["C", 0.332, 0.0005, 0.0142], ["C", 0.1583, 0.1611, 0.0134], ["C", 0.3333, 0.4966, 0.0122], ["C", 0.4949, 0.8352, 0.0136], ["C", 0.4991, 0.3302, 0.011], ["C", 0.6666, 0.6674, 0.0113], ["C", 0.8283, 0.9959, 0.0148], ["C", 0.6691, 0.1669, 0.0142], ["C", 0.8361, 0.4997, 0.0141], ["C", 0.0018, 0.8294, 0.0135], ["C", 0.9991, 0.3321, 0.0131], ["Si", 0.1663, 0.6663, 0.0539], ["Si", 0.3328, 0.9998, 0.0543], ["Si", 0.1647, 0.1654, 0.054], ["Si", 0.3334, 0.4991, 0.0535], ["Si", 0.4989, 0.834, 0.0541], ["Si", 0.4997, 0.3327, 0.0532], ["Si", 0.6665, 0.6667, 0.0532], ["Si", 0.8322, 0.9993, 0.0546], ["Si", 0.6672, 0.1666, 0.0543], ["Si", 0.8343, 0.5, 0.0542], ["Si", 0.0007, 0.8324, 0.054], ["Si", 0.9999, 0.3333, 0.0538], ["C", 0.1667, 0.5, 0.0675], ["C", 0.3333, 0.8333, 0.0675], ["C", 0.1667, 1.0, 0.0675], ["C", 0.3333, 0.3333, 0.0675], ["C", 0.5, 0.6667, 0.0675], ["C", 0.5, 0.1667, 0.0675], ["C", 0.6667, 0.5, 0.0675], ["C", 0.8333, 0.8333, 0.0675], ["C", 0.6667, 1.0, 0.0675], ["C", 0.8333, 0.3333, 0.0675], ["C", 0.0, 0.6667, 0.0675], ["C", 0.0, 0.1667, 0.0675], ["Si", 0.1667, 0.5, 0.1082], ["Si", 0.3333, 0.8333, 0.1082], ["Si", 0.1667, 1.0, 0.1082], ["Si", 0.3333, 0.3333, 0.1082], ["Si", 0.5, 0.6667, 0.1082], ["Si", 0.5, 0.1667, 0.1082], ["Si", 0.6667, 0.5, 0.1082], ["Si", 0.8333, 0.8333, 0.1082], ["Si", 0.6667, 1.0, 0.1082], ["Si", 0.8333, 0.3333, 0.1082], ["Si", 0.0, 0.6667, 0.1082], ["Si", 0.0, 0.1667, 0.1082], ["C", 0.1667, 0.6667, 0.1217], ["C", 0.3333, 0.0, 0.1217], ["C", 0.1667, 0.1667, 0.1217], ["C", 0.3333, 0.5, 0.1217], ["C", 0.5, 0.8333, 0.1217], ["C", 0.5, 0.3333, 0.1217], ["C", 0.6667, 0.6667, 0.1217], ["C", 0.8333, 0.0, 0.1217], ["C", 0.6667, 0.1667, 0.1217], ["C", 0.8333, 0.5, 0.1217], ["C", 0.0, 0.8333, 0.1217], ["C", 0.0, 0.3333, 0.1217], ["Si", 0.1667, 0.6667, 0.1622], ["Si", 0.3333, 0.0, 0.1622], ["Si", 0.1667, 0.1667, 0.1622], ["Si", 0.3333, 0.5, 0.1622], ["Si", 0.5, 0.8333, 0.1622], ["Si", 0.5, 0.3333, 0.1622], ["Si", 0.6667, 0.6667, 0.1622], ["Si", 0.8333, 0.0, 0.1622], ["Si", 0.6667, 0.1667, 0.1622], ["Si", 0.8333, 0.5, 0.1622], ["Si", 0.0, 0.8333, 0.1622], ["Si", 0.0, 0.3333, 0.1622], ["C", 1.0, 0.5, 0.1756], ["C", 0.1667, 0.8333, 0.1756], ["C", 0.0, 0.0, 0.1756], ["C", 0.1667, 0.3333, 0.1756], ["C", 0.3333, 0.6667, 0.1756], ["C", 0.3333, 0.1667, 0.1756], ["C", 0.5, 0.5, 0.1756], ["C", 0.6667, 0.8333, 0.1756], ["C", 0.5, 1.0, 0.1756], ["C", 0.6667, 0.3333, 0.1756], ["C", 0.8333, 0.6667, 0.1756], ["C", 0.8333, 0.1667, 0.1756], ["Si", 1.0, 0.5, 0.2163], ["Si", 0.1667, 0.8333, 0.2163], ["Si", 0.0, 0.0, 0.2163], ["Si", 0.1667, 0.3333, 0.2163], ["Si", 0.3333, 0.6667, 0.2163], ["Si", 0.3333, 0.1667, 0.2163], ["Si", 0.5, 0.5, 0.2163], ["Si", 0.6667, 0.8333, 0.2163], ["Si", 0.5, 1.0, 0.2163], ["Si", 0.6667, 0.3333, 0.2163], ["Si", 0.8333, 0.6667, 0.2163], ["Si", 0.8333, 0.1667, 0.2163], ["C", 0.1667, 0.6667, 0.2298], ["C", 0.3333, 0.0, 0.2298], ["C", 0.1667, 0.1667, 0.2298], ["C", 0.3333, 0.5, 0.2298], ["C", 0.5, 0.8333, 0.2298], ["C", 0.5, 0.3333, 0.2298], ["C", 0.6667, 0.6667, 0.2298], ["C", 0.8333, 0.0, 0.2298], ["C", 0.6667, 0.1667, 0.2298], ["C", 0.8333, 0.5, 0.2298], ["C", 0.0, 0.8333, 0.2298], ["C", 0.0, 0.3333, 0.2298], ["H", 0.1667, 0.6667, 0.2528], ["H", 0.3333, 0.0, 0.2528], ["H", 0.1667, 0.1667, 0.2528], ["H", 0.3333, 0.5, 0.2528], ["H", 0.5, 0.8333, 0.2528], ["H", 0.5, 0.3333, 0.2528], ["H", 0.6667, 0.6667, 0.2528], ["H", 0.8333, 0.0, 0.2528], ["H", 0.6667, 0.1667, 0.2528], ["H", 0.8333, 0.5, 0.2528], ["H", 0.0, 0.8333, 0.2528], ["H", 0.0, 0.3333, 0.2528], ["La", 0.279, 0.2758, 0.8616], ["La", 0.5358, 0.3716, 0.6562], ["O", 0.3088, 0.3483, 0.7784], ["O", 0.2755, 0.5618, 0.7412], ["O", 0.6565, 0.8531, 0.6224], ["La", 0.4383, 0.7844, 0.7158], ["O", 0.8914, 0.1194, 0.8063], ["O", 0.5317, 0.4509, 0.8565], ["O", 0.6884, 0.3395, 0.626], ["La", 0.8605, 0.2986, 0.9329], ["La", 0.1005, 0.5689, 0.8565], ["La", 0.6982, 0.8685, 0.7966], ["O", 0.9562, 0.8598, 0.9082], ["O", 0.058, 0.0597, 0.8502], ["O", 0.9012, 0.3365, 0.8492], ["La", 0.9461, 0.5926, 0.6526], ["O", 0.9065, 0.8596, 0.786], ["La", 0.717, 0.1413, 0.654], ["O", 0.2221, 0.6609, 0.9058], ["O", 0.1009, 0.1109, 0.7421], ["O", 0.844, 0.6539, 0.9646], ["O", 0.3371, 0.7105, 0.6218], ["O", 0.8657, 0.263, 0.745], ["La", 0.0839, 0.145, 0.6551], ["O", 0.6418, 0.2201, 0.905], ["La", 0.5001, 0.2694, 0.9391], ["O", 0.218, 0.9307, 0.7758], ["O", 0.9712, 0.6442, 0.7366], ["O", 0.5511, 0.6186, 0.8026], ["O", 0.0741, 0.5259, 0.8001], ["O", 0.6996, 0.3402, 0.9656], ["La", 0.1139, 0.0963, 0.7942], ["O", 0.954, 0.9561, 0.9668], ["La", 0.1115, 0.9034, 0.725], ["O", 0.5083, 0.6653, 0.687], ["La", 0.8813, 0.1144, 0.8593], ["O", 0.8755, 0.1732, 0.6217], ["O", 0.8404, 0.0388, 0.6788], ["O", 0.8156, 0.5484, 0.8236], ["La", 0.8432, 0.3091, 0.7964], ["O", 0.1322, 0.7969, 0.8366], ["La", 0.3061, 0.5615, 0.7921], ["O", 0.3356, 0.6632, 0.965], ["O", 0.8345, 0.1499, 0.9659], ["La", 0.5107, 0.6649, 0.8571], ["O", 0.0102, 0.2326, 0.9028], ["La", 0.0365, 0.6902, 0.9312], ["O", 0.1573, 0.3211, 0.9639], ["La", 0.9327, 0.7974, 0.8592], ["O", 0.1308, 0.8043, 0.6233], ["O", 0.5038, 0.4986, 0.9611], ["O", 0.6128, 0.2022, 0.8189], ["O", 0.9754, 0.9693, 0.6234], ["La", 0.0368, 0.4729, 0.7185], ["La", 0.7303, 0.7443, 0.9375], ["La", 0.7287, 0.5914, 0.7248], ["O", 0.7442, 0.8567, 0.85], ["O", 0.6279, 0.9045, 0.7493], ["O", 0.8747, 0.8348, 0.7139], ["O", 0.5019, 0.0329, 0.9655], ["La", 0.5448, 0.3969, 0.8023], ["La", 0.3706, 0.9752, 0.8158], ["O", 0.7383, 0.5748, 0.6772], ["O", 0.5055, 0.3476, 0.7094], ["O", 0.3318, 0.1641, 0.6273], ["O", 0.1975, 0.6926, 0.6851], ["La", 0.9902, 0.6922, 0.7896], ["O", 0.1972, 0.0351, 0.6839], ["La", 0.2954, 0.4904, 0.9296], ["La", 0.7068, 0.3716, 0.8634], ["O", 0.8223, 0.6646, 0.6232], ["La", 0.8619, 0.0426, 0.7274], ["O", 0.1835, 0.3416, 0.6239], ["O", 0.5234, 0.7017, 0.9087], ["O", 0.1908, 0.8385, 0.9643], ["O", 0.3228, 0.288, 0.9103], ["La", 0.0927, 0.1036, 0.9326], ["La", 0.6336, 0.2244, 0.7255], ["O", 0.3322, 0.1727, 0.8224], ["O", 0.6402, 0.847, 0.9651], ["La", 0.4438, 0.855, 0.9347], ["La", 0.2941, 0.34, 0.7278], ["O", 0.2967, 0.1445, 0.9652], ["O", 0.4417, 0.7971, 0.8206], ["O", 0.4969, 0.5177, 0.6261], ["O", 0.9089, 0.573, 0.8864], ["O", 0.006, 0.5002, 0.9636], ["O", 0.0208, 0.4904, 0.6226], ["La", 0.7452, 0.7892, 0.6574], ["La", 0.3116, 0.9379, 0.6541], ["O", 0.1496, 0.3531, 0.6911], ["O", 0.8005, 0.3488, 0.6903], ["O", 0.265, 0.4792, 0.8468], ["O", 0.5111, 0.0199, 0.6241], ["O", 0.5115, 0.0193, 0.6931], ["La", 0.2946, 0.548, 0.6533], ["O", 0.6862, 0.4031, 0.7625]]}, "definitions": "The barrier for holes is the channel's valence edge less the insulator's, and that for electrons is the insulator's conduction edge less the channel's. By our own rule, the glass's valence edge passes over one filled level for every 20 anions, which in oxides usually puts it 0.2 to 0.7 eV under the highest, and with nitrogen can put it further. Its conduction edge passes over up to as many empty levels that are spread over fewer than ten atoms.", "notes_on_the_results": {"known_limit": "Against 12 measured cases on GaN and SiC, ten of this method's conduction edges were within about 0.8 eV, as often high as low. MgO's was about 3 eV too low, and that of an oxide of Al and Ti 1.5 eV too high. So a change in the barrier for electrons between insulators was no better than predicting none. "}, "run_times": ["r²SCAN and HSE06 on the channel's crystal (8 atoms): 8 s on 16 vCPUs (Intel Xeon).", "melt, quench and vibrations of the glass with PET-MAD, 6 runs (90 atoms): 837 to 2,904 s each on 4 vCPUs (AMD EPYC, Intel Xeon).", "r²SCAN relaxation of the glass in the DFT code, 6 runs (90 atoms): 275 to 450 s each on 16 vCPUs (AMD EPYC, Intel Xeon).", "levels of the glass in the DFT code, once with HSE06 and twice with dielectric-dependent PBE0, 6 runs (90 atoms): 260 to 976 s each on 16 vCPUs (AMD EPYC, Intel Xeon).", "melt and quench of the insulator on the channel with PET-MAD, 10 runs (265 atoms): 684 to 1,823 s each on 16 vCPUs (AMD EPYC, Intel Xeon).", "r²SCAN relaxation of the stack in the DFT code, 10 runs (361 atoms): 187 to 464 s each on 16 vCPUs (AMD EPYC, Intel Xeon)."]}